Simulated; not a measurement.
{"formula": "Zr2TiPd4As4", "space_group": "Pm", "property": "orbital make-up of the electronic states", "method": {"name": "r²SCAN, with Löwdin's projections of the states", "program": "our DFT code", "known_error": "In our tests on 61 crystals, our DFT code and VASP agreed within 0.05 eV on a centre and 1 point on a share nine times in ten, but another choice of orbitals often changes a share by 10 to 60% of itself, and typically moves a centre by 0.1 eV, or by 0.3 for an early metal's d and 0.7 for a metal's p."}, "notes": ["Our DFT code projects the states on free atoms' orbitals, made orthogonal by Löwdin's method, and our own script averages over energy, so counts and shares are approximate.", "A shell's centre is the mean energy of the middle 80% of its filled states, over all its element's atoms, and its marks are the means around their 10% and 90% points. Its count includes its share of the bonds, so a formally empty shell has one too.", "Energies are from the Fermi level, and states are counted down to −12 eV, or −17 for Zr 4d, Ti 3d, As 4s and As 4p. A shell may have gaps between its marks, so its centre is a mean and needn't be a level. Weight in a distant band can pull a mark far out, and the centre too.", "Densities of states are of both spins, and are converged to about 5%, except beside narrow peaks and in dips. Those at the Fermi level are averaged over about 0.1 eV, so beside a steep edge they take in its tail.", "The rest of the states lies in shells that aren't named, such as most elements' outer s, or in no orbital, as between the atoms. Most metals' empty p shells aren't projected on, so their neighbours' counts and shares take in part of that weight."], "values": {"filled_shells": {"Zr 4d": {"electrons_per_atom": 3.1, "centre_eV": -2.93, "lower_mark_eV": -7.6, "upper_mark_eV": -0.7}, "Ti 3d": {"electrons_per_atom": 2.8, "centre_eV": -2.18, "lower_mark_eV": -5.6, "upper_mark_eV": -0.6}, "Pd 4d": {"electrons_per_atom": 9.2, "centre_eV": -3.7, "lower_mark_eV": -5.6, "upper_mark_eV": -1.7}, "As 4s": {"electrons_per_atom": 1.6, "centre_eV": -12.01, "lower_mark_eV": -12.7, "upper_mark_eV": -7.3}, "As 4p": {"electrons_per_atom": 3.7, "centre_eV": -4.07, "lower_mark_eV": -6.2, "upper_mark_eV": -1.1}}, "states_at_the_fermi_level_per_eV_per_atom": 0.14, "mean_states_per_eV_per_atom_in_ranges_from_the_fermi_level": {"−1.5 to 0 eV": 0.52, "−0.3 to 0 eV": 0.15, "0 to 0.3 eV": 0.33, "0 to 1.5 eV": 0.65}, "shares_at_the_fermi_level_percent": {"Zr 4d": 35, "Ti 3d": 22, "Pd 4d": 20, "As 4p": 17, "As 4s": 1, "the rest": 5}, "states_at_the_fermi_level_per_eV_per_atom_of_its_element": {"Zr 4d": 0.27, "Ti 3d": 0.34, "Pd 4d": 0.076, "As 4s": 0.004, "As 4p": 0.066}}, "structure": {"cell": {"a": 6.617, "b": 3.879, "c": 7.631, "beta": 90.72}, "sites": [["Zr", "1a", 0, 0, 0], ["Zr", "1a", 0.498, 0, 0.1384], ["Ti", "1b", 0.5742, 0.5, 0.5124], ["Pd", "1a", 0.4096, 0, 0.7595], ["Pd", "1a", 0.8961, 0, 0.3858], ["Pd", "1b", 0.1875, 0.5, 0.2659], ["Pd", "1b", 0.678, 0.5, 0.8821], ["As", "1a", 0.3018, 0, 0.4517], ["As", "1a", 0.804, 0, 0.6932], ["As", "1b", 0.2752, 0.5, 0.939], ["As", "1b", 0.7842, 0.5, 0.2039]], "relaxed_in": "r²SCAN", "starting_structure": "a calculated one from the Open Quantum Materials Database"}, "ground_state": {"method": "r²SCAN", "program": "our DFT code", "energy_above_hull_meV_per_atom": 18, "magnetic_order": "none"}, "notes_on_the_results": {"notes": ["Within 1.5 eV of the Fermi level the density of states, per eV and atom and averaged over about 0.1 eV, is highest (0.87) at −0.80 eV. Within 1.5 eV of the Fermi level it is lowest (0.13) at −0.05 eV."]}, "run_times": {"this_property": ["Our DFT code, r²SCAN single point with density of states (11 atoms, 270 k-points, 1,530-point k-mesh for the density of states): 93 s on 16 vCPUs (AMD EPYC)."]}}